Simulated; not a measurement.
{"formula": "SrRh2SnSb", "space_group": "P4/nmm", "property": "Mössbauer parameters", "of": {"nucleus": "119Sn"}, "method": {"name": "r²SCAN", "program": "dft", "known_error": "In our tests its isomer shifts missed 27 measured ones by 0.12 mm/s on average, and its splittings were typically a quarter off, and too large for tin(II)."}, "notes": ["The parameters are for atoms at rest. Velocities are for the γ ray of 23.87 keV. The splitting has the sign of eQVzz, for the excited level's tabulated quadrupole moment Q of −132 mb (Stone, IAEA, INDC(NDS)-0833, 2021).", "The isomer shift is against CaSnO₃ or SnO₂, from the density at the nucleus by a straight line that is fitted to the measured shifts of 27 sites. How well it ranks similar crystals hasn't been tested.", "Spin–orbit coupling is left out, which can move the gradients at and beside Sn and Sb. In our tests it moved some heavy elements' by next to nothing, and Bi's in Bi₂Se₃ by over half."], "structure": {"origin_choice": 2, "cell": {"a": 4.612, "c": 10.463}, "sites": [["Sr", "2c", 0.25, 0.25, 0.2479], ["Rh", "2a", 0.75, 0.25, 0], ["Rh", "2c", 0.25, 0.25, 0.6202], ["Sn", "2c", 0.25, 0.25, 0.8746], ["Sb", "2b", 0.75, 0.25, 0.5]], "relaxed_in": "r²SCAN", "starting_structure": "a calculated one from the Open Quantum Materials Database"}, "values": {"sites": {"Sn": {"isomer_shift_mm_per_s": 1.74, "quadrupole_splitting_mm_per_s": 0.54, "Vzz_1e21_V_per_m2": -6.53, "asymmetry": 0, "Vzz_axis": "along c (towards a neighbouring Rh)"}}}, "ground_state": {"method": "r²SCAN", "program": "dft", "energy_above_hull_meV_per_atom": 39, "magnetic_order": "none"}, "notes_on_the_results": {"notes": ["By Löwdin's projections, Sn's valence shell holds 1.33 s and 2.73 p electrons, of which the p orbital along the axis of Vzz holds 0.96 electrons, and the two across it 0.88 each on average. These counts move charge from anions to cations, so they compare only between sites with like neighbours, and to about 0.03 electron. In our tests an imbalance of under 0.2 electron followed the gradient poorly. In a few test crystals an s electron was worth about +3.6 mm/s of shift, and a p electron −0.4.", "The remaining notes are on the crystal's structure and ground state.", "The crystal lies 39 meV per atom above another structure of this formula, one from OQMD in space group P4/nmm too but with its atoms arranged differently."]}, "run_times": {"this_property": ["r²SCAN single point with electric field gradients (10 atoms, 1,800 k-points): 10 s on 16 vCPUs (AMD EPYC).", "r²SCAN single point with electric field gradients (10 atoms, 800 k-points): 61 s on 4 vCPUs (Intel Xeon).", "r²SCAN single point (10 atoms, 384 k-points): 19 s on 4 vCPUs (AMD EPYC).", "Together these used 8.0 vCPU-minutes."]}}